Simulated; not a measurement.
{"formula": "In5S4", "space_group": "Pa-3", "property": "orbital make-up of the electronic states", "method": {"name": "r²SCAN+rVV10, with Löwdin's projections of the states", "program": "our DFT code", "known_error": "In our tests on 61 crystals, our DFT code and VASP agreed within 0.05 eV on a centre and 1 point on a share nine times in ten, but another choice of orbitals often changes a share by 10 to 60% of itself, and typically moves a centre by 0.1 eV, or by 0.3 for an early metal's d and 0.7 for a metal's p."}, "notes": ["Our DFT code projects the states on free atoms' orbitals, made orthogonal by Löwdin's method, and our own script averages over energy, so counts and shares are approximate.", "A shell's centre is the mean energy of the middle 80% of its filled states, over all its element's atoms, and its marks are the means around their 10% and 90% points. Its count includes its share of the bonds, so a formally empty shell has one too.", "Energies are from the valence-band top, and states are counted down to −17 eV. A shell may have gaps between its marks, so its centre is a mean and needn't be a level. Weight in a distant band can pull a mark far out, and the centre too.", "The shares of the highest filled and the lowest empty state are means over any states that are degenerate with them. Those within 0.3 eV can differ, since a flatter band nearby can outweigh that state.", "The rest of the states lies in shells that aren't named, such as most elements' outer s, or in no orbital, as between the atoms.", "These states are calculated without spin–orbit coupling, which would split In 5p."], "caution": "The crystal's structure or ground state is in some doubt; see the notes after the results.", "structure": {"cell": {"a": 12.439}, "sites": [["In", "8c", 0.0789, 0.0789, 0.0789], ["In", "8c", 0.2199, 0.2199, 0.2199], ["In", "24d", 0.0334, 0.5792, 0.728], ["S", "8c", 0.4224, 0.4224, 0.4224], ["S", "24d", 0.0854, 0.7284, 0.169]], "relaxed_in": "r²SCAN+rVV10", "starting_structure": "a calculated one from the Materials Project"}, "values": {"filled_shells": {"In 5s": {"electrons_per_atom": 1.1, "centre_eV": -4.94, "lower_mark_eV": -9.5, "upper_mark_eV": -1.3}, "In 5p": {"electrons_per_atom": 1.7, "centre_eV": null, "lower_mark_eV": null, "upper_mark_eV": -0.2}, "S 3p": {"electrons_per_atom": 4.6, "centre_eV": -2.48, "lower_mark_eV": -5.1, "upper_mark_eV": -0.7}}, "shares_within_0.3_eV_of_the_valence_band_top_percent": {"In 5p": 45, "S 3p": 41, "In 5s": 12, "the rest": 2}, "shares_within_0.3_eV_of_the_conduction_band_bottom_percent": {"In 5p": 40, "S 3p": 31, "In 5s": 26, "the rest": 2}, "shares_of_the_highest_filled_state_percent": {"In 5p": 48, "S 3p": 35, "In 5s": 14, "the rest": 3}, "shares_of_the_lowest_empty_state_percent": {"In 5p": 40, "S 3p": 30, "In 5s": 27, "the rest": 3}}, "ground_state": {"method": "r²SCAN+rVV10", "program": "our DFT code", "energy_above_hull_meV_per_atom": 94, "magnetic_order": "none"}, "notes_on_the_results": {"notes": ["Part of In 5p lies far down, among the s bands, which pull its lower mark down to −12.1 eV, and can pull its centre too, which comes out at −3.45 eV, so neither is given as a value.", "The remaining notes are on the crystal's structure and ground state.", "The crystal's relaxation moved far from the starting structure.", "In r²SCAN+rVV10, a gap as narrow as this crystal's is often half the real one, or less."]}, "run_times": {"this_property": ["Our DFT code, r²SCAN+rVV10 single point with density of states (72 atoms, 3×3×3 k-mesh, 5×5×5 k-mesh for the density of states): 3.5 min on 16 vCPUs (AMD EPYC)."]}}